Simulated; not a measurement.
{"step": "Hf(cyclo[CCHCHCHCH])Cl3* → HfCl3* + cyclo[CCHCHCHCH]*", "face": "HfSi(210)", "about": "Part of a network of reactions for the thermal atomic layer deposition of HfSi on itself. The slab was cut from the crystal at rev-vdW-DF2's lattice (a = 6.878, b = 3.778, c = 5.234 Å), and is 6.0 Å thick, with its lowest 42% of atoms held and Si outermost. In rev-vdW-DF2 it had the lowest surface energy of 39 endings of 9 low-index faces that aren't polar, each in its smallest cell, at chemical potentials midway between those of the film's equilibria with its two neighbouring solids. In rev-vdW-DF2's tests of this slab with Cl, CO and an adatom, a finer k-mesh than the energies' moved an energy of adsorption by up to 0.004 eV (0.2%), a wider cell (where the site was the same) by 0.009 eV (0.5%), and more held layers by 0.07 eV (4.1%), where the percentages are of those energies' mean size.", "method": "Plane-wave PAW DFT in our DFT code. rev-vdW-DF2 made the structures and vibrations, from starts that learned potentials proposed, and r²SCAN+rVV10, optB88-vdW and RPBE are single points on those structures. optB88-vdW is close kin to rev-vdW-DF2, so their agreement shows little, and RPBE has no dispersion, so it binds large fragments too weakly. A star marks what is adsorbed. Each fragment is alone in its cell on a clean face, where a film that grows is crowded and rough. Energies are electronic, with no zero-point energy unless they say so. The slab is Hf24Si24, with its lowest 20 atoms held, in a cell of 1.07 nm² by 25 Å, with a dipole correction. Its k-mesh is 2×2 shifted for structures and 3×3 for energies, which are extrapolated from a Gaussian smearing of 0.2 eV. Each energy had a search for lower electronic states. rev-vdW-DF2's also tested for a magnet, and the other methods have spin only where it found one. Wavenumbers are with the slab held still, so by the reduced mass the stretch of a bond to one of its atoms is too low, by up to about half where that atom is much the lighter. Reactants and products are each at their lowest found, and apart, from runs that aren't among those timed here. Atoms count as bonded within 1.22 times the sum of their covalent radii plus 0.1 Å, and hollows of different stacking aren't told apart.", "search": "The learned potential PET-MAD began 32 scans, and refined the lowest, which it also tried at 24 other places. Another learned potential climbed from 32 copies of the lowest tops. DFT tried 3 of the lowest paths, and a lower one may exist. Moves between sites and conformers are taken to be faster than the step. One calculator jumped between all these structures, which is the likely cause of any warning on its trajectory's energy.", "known_errors": ["Against 15 barriers of small molecules on Ru, Rh, Ir and NiAl, derived from measurements (three are those of functionals that match molecular beams, one of them RPBE), the mean absolute error was 0.41 eV (46% of the mean size) in rev-vdW-DF2, 0.50 (55%) in r²SCAN+rVV10, 0.35 (39%) in optB88-vdW and 0.16 (18%) in RPBE. On average rev-vdW-DF2 put the 7 from the gas 0.56 eV (77%) too low, the 5 splittings on the surface 0.29 eV (31%) too low and the 3 recombinations 0.28 eV (22%) too high. In rev-vdW-DF2, 29 differences between them of over 0.2 eV (0.87 on average) were 58% off, and 86% had the right sign. So rev-vdW-DF2 missed our pass mark (0.2 eV and 25%, with differences under 50% off and 85% right in sign). RPBE met it. Trends between faces are barely tested. No measured case had a halogen, a precursor or a large ligand, or was on Mo or a silicide.", "In all 26 whole reactions that were checked against tabulated enthalpies (of metal halides, carbonyls and RuO₄), all four methods put the way from the gaseous precursor to the film too far uphill, by a mean 1.6 to 1.9 eV a molecule (47% to 57% of the mean size). Their spread doesn't show this error, and how it's shared among the steps is unknown.", "A random 162 steps were searched again on PET-MAD alone, about three times as hard and from another seed. In rev-vdW-DF2 its top was over 0.1 eV lower (about 14% of a typical barrier) in 24, and that much higher in 11. Only 10 of the lower ones were converged saddles that lead to the products, and those were at most 0.5 eV lower.", "As a test of the program alone, VASP made r²SCAN+rVV10 single points on the same structures for 1099 steps of smaller fragments without spin. Its barriers differed from our DFT code's by a mean 0.004 eV (0.6% of their mean size), and by at most 0.03."], "outcome": "The top is a saddle that was converged on DFT's forces, with a negative curvature along its mode. DFT relaxations from its two sides gave the structures before and after it. Those could stop at 0.05 eV/Å, so either may be a shelf and no true minimum.", "top_above_the_reactants_eV": {"rev-vdW-DF2": 0.32, "r²SCAN+rVV10": 0.34, "optB88-vdW": 0.28, "RPBE": 0.08, "range": "0.26 eV, 102% of their mean size (0.06 eV without RPBE)"}, "reaction_energy_eV": {"rev-vdW-DF2": -0.07, "r²SCAN+rVV10": -0.15, "optB88-vdW": -0.08, "RPBE": -0.49, "range": "0.42 eV, 213% of their mean size (0.08 eV without RPBE)", "signs": "agree"}, "rates": {"about": "By transition-state theory, at kT/h over the highest in free energy of the top and the two sides, with no tunnelling, diffusion or count of equivalent paths. Where two fragments meet, a constant is per site, and is to be multiplied by both coverages. The adsorbate's atoms vibrate harmonically on a rigid slab, with imaginary modes and those under 50 cm⁻¹ raised to that, which understates the entropy of what is loosely bound.", "°C": [200, 300, 400], "forward": {"rev-vdW-DF2_zero_point_change_to_the_top_eV": 0.01, "rev-vdW-DF2_prefactor_over_the_top_at_300_°C_per_s": "6.5e+12", "log10_rate_constant_per_s": {"rev-vdW-DF2": [9.3, 9.9, 10.3], "r²SCAN+rVV10": [9.1, 9.7, 10.2], "optB88-vdW": [9.7, 10.3, 10.6], "RPBE": [11.8, 12.0, 12.1], "range": [2.7, 2.3, 1.9], "range_without_RPBE": [0.6, 0.6, 0.4]}}, "backward": {"rev-vdW-DF2_zero_point_change_to_the_top_eV": -0.01, "rev-vdW-DF2_prefactor_over_the_top_at_300_°C_per_s": "1.6e+12", "log10_rate_constant_per_s": {"rev-vdW-DF2": [8.1, 8.8, 9.3], "r²SCAN+rVV10": [7.1, 8.0, 8.7], "optB88-vdW": [8.5, 9.1, 9.6], "RPBE": [6.1, 7.2, 8.0], "range": [2.4, 1.9, 1.6], "range_without_RPBE": [1.4, 1.1, 0.9]}}}, "in_rev-vdW-DF2": {"apart": {"Hf(cyclo[CCHCHCHCH])Cl3*": "Hf to 3 Hf and 2 Si; C to 1 Hf and 1 Si; C to 2 Hf; H to 1 Hf; C to 1 Hf (×3); Cl to 1 Hf (×3)", "HfCl3*": "Hf to 3 Hf and 2 Si; Cl to 1 Hf (×2)", "cyclo[CCHCHCHCH]*": "C to 1 Hf and 1 Si; C to 1 Hf (×3); C to 2 Hf"}, "along_the_path": {"before": {"eV_against_the_top_on_the_structures_mesh": -0.32, "parting_Hf1–C2_Å": 2.62, "bonded": "Hf to 3 Hf and 2 Si; C to 1 Hf and 1 Si; C to 2 Hf; H to 1 Hf; C to 1 Hf (×3); Cl to 1 Hf (×3)"}, "top": {"eV_against_the_top_on_the_structures_mesh": 0.0, "parting_Hf1–C2_Å": 3.92, "bonded": "Hf to 3 Hf and 1 Si; C to 1 Hf and 1 Si; C to 2 Hf; H to 1 Hf; C to 1 Hf (×3); Cl to 1 Hf (×2)"}, "after": {"eV_against_the_top_on_the_structures_mesh": -0.01, "parting_Hf1–C2_Å": 4.32, "bonded": "Hf to 3 Hf and 1 Si; C to 1 Hf and 1 Si; C to 2 Hf; H to 1 Hf; C to 1 Hf (×3); Cl to 1 Hf (×2)"}}, "at_the_top": {"bonds_to_the_slab_Å": {"Hf1–Si(s)": [2.77], "Hf1–Hf(s)": [3.04, 3.33, 3.36], "C2–Si(s)": [1.88], "C2–Hf(s)": [2.42], "C3–Hf(s)": [2.45, 2.78], "H4–Hf(s)": [2.33], "C5–Hf(s)": [2.55], "C7–Hf(s)": [2.56], "C9–Hf(s)": [2.48], "Cl11–Hf(s)": [2.64], "Cl12–Hf(s)": [2.64]}, "own_bonds_Å": {"C2–C3": 1.44, "C3–C5": 1.43, "C5–C7": 1.42, "C2–C9": 1.44, "C7–C9": 1.42, "Hf1–Cl11": 2.45, "Hf1–Cl12": 2.46, "Hf1–Cl13": 2.35}, "bader_charge_e": -1.64, "bader_charges_e": {"Hf1": 1.61, "C2": -0.8, "C3": -0.26, "C5": -0.14, "C7": -0.12, "C9": -0.15, "Cl11": -0.68, "Cl12": -0.67, "Cl13": -0.62}, "work_function_eV": {"clean": 4.4, "with_it": 4.43}, "d_band_centre_of_the_bonded_atoms_when_clean_eV": 1.41, "largest_move_of_a_slab_atom_Å": 0.29, "wavenumbers_cm-1": "11 52 54 71 94 101 110 115 176 179 181 193 268 276 288 305 332 373 584 641 781 797 823 830 867 878 1007 1035 1050 1114 1149 1297 1310 1373 1397 2840 3105 3131 3142", "structure_Å": "Hf1 0.00 0.00 1.72; C2 -2.95 -2.57 1.45; C3 -4.15 -1.77 1.49; H4 -4.19 -0.66 1.38; C5 -5.21 -2.55 2.06; H6 -6.22 -2.20 2.26; C7 -4.68 -3.82 2.38; H8 -5.22 -4.64 2.85; C9 -3.31 -3.85 2.01; H10 -2.63 -4.70 2.12; Cl11 -1.74 1.63 2.32; Cl12 0.58 -2.32 2.28; Cl13 1.71 1.03 2.97; Si(s) -1.09 -0.38 -0.80; Hf(s) 1.34 0.83 -0.87; Hf(s) -1.66 2.13 -0.27; Hf(s) 0.82 -2.47 -0.35; Hf(s) -4.46 -3.56 -0.16; Si(s) -1.84 -2.57 -0.06; Hf(s) -3.83 -0.38 -0.90"}}, "doubts": ["Some of these results are doubtful; see the notes after them."], "notes_on_the_results": {"doubts": ["Hf(cyclo[CCHCHCHCH])Cl3* has a ring that lies on the slab, and holds its Hf by only one carbon, so it's well on the way to splitting.", "On a rigid slab the saddle has no imaginary mode, so its lowest one is left out of the rates."]}, "run_times": ["a search for a fragment's poses with the learned potential PET-MAD (61 atoms): 829 s on 16 vCPUs (Intel Xeon).", "a search for a step's saddles with the learned potential PET-MAD (61 atoms): 747 s on 16 vCPUs (Intel Xeon).", "rev-vdW-DF2 search for a saddle and its ends in our DFT code, with the learned potential PET-MAD choosing the steps, 2 runs (61 atoms): 411 to 793 s each on 16 vCPUs (Intel Xeon).", "rev-vdW-DF2 relaxation of a slab in our DFT code (48 atoms): 69 s on 16 vCPUs (Intel Xeon).", "rev-vdW-DF2 single point on a slab in our DFT code, with a search for lower electronic states, 3 runs (48 to 61 atoms): 46 to 562 s each on 16 vCPUs (AMD EPYC, Intel Xeon).", "r²SCAN+rVV10 single point on a slab in our DFT code, with a search for lower electronic states, 2 runs (48 to 61 atoms): 94 to 272 s each on 16 vCPUs (AMD EPYC, Intel Xeon).", "optB88-vdW single point on a slab in our DFT code, with a search for lower electronic states, 2 runs (48 to 61 atoms): 54 to 55 s each on 16 vCPUs (AMD EPYC, Intel Xeon).", "RPBE single point on a slab in our DFT code, with a search for lower electronic states, 2 runs (48 to 61 atoms): 33 to 76 s each on 16 vCPUs (AMD EPYC, Intel Xeon).", "searches for saddles and their ends with a learned potential, and not DFT (61 atoms): 32 s on one shared H100.", "rev-vdW-DF2 force constants of an adsorbate by finite differences in our DFT code, 3 runs (61 atoms): 340 to 966 s each on 16 vCPUs (AMD EPYC, Intel Xeon)."]}